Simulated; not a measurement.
{"formula": "LiBaLaTe3", "space_group": "Cmcm", "property": "electric field gradients and quadrupole couplings", "method": {"name": "r²SCAN+rVV10", "program": "dft", "known_error": "In our tests on 74 crystals, 83 quadrupole couplings of various elements lay typically 10% from the measured ones, and within 25% four times in five, though small ones can be far off."}, "notes": ["The gradients are for atoms at rest. Vzz is the tensor's principal value of largest size. A coupling is the size of eQVzz/h, for the isotope's tabulated quadrupole moment Q (Stone, IAEA, INDC(NDS)-0833, 2021). A site's number counts its element's sites in the structure's order.", "Spin–orbit coupling is left out, which can move the gradients at and beside Te. In our tests it moved some heavy elements' by next to nothing, and Bi's in Bi₂Se₃ by over half.", "The remaining notes are on the crystal's structure and ground state.", "The gap in r²SCAN+rVV10 is typically 20 to 30% too narrow, by our tests.", "With spin–orbit coupling a gap in r²SCAN+rVV10 is usually too narrow, so it needn't be nearer the real one than the gap without."], "values": {"sites": {"Li": {"Vzz_1e21_V_per_m2": -0.034, "asymmetry": 0.36, "isotope": "7Li", "quadrupole_coupling_size_MHz": 0.033, "highest_NQR_line_MHz": 0.017}, "Ba": {"Vzz_1e21_V_per_m2": -3.91, "asymmetry": 0.4, "isotope": "137Ba", "quadrupole_coupling_size_MHz": 22.3, "highest_NQR_line_MHz": 11.5}, "La": {"Vzz_1e21_V_per_m2": 1.43, "asymmetry": 0.47, "Vzz_axis": "at 50° to its shortest bond (to Te)", "isotope": "139La", "quadrupole_coupling_size_MHz": 7.14, "highest_NQR_line_MHz": 1.49}, "Te1": {"Vzz_1e21_V_per_m2": -5.27, "asymmetry": 0.16}, "Te2": {"Vzz_1e21_V_per_m2": 3.37, "asymmetry": 0.2}}}, "structure": {"cell": {"a": 4.649, "b": 14.921, "c": 11.92}, "sites": [["Li", "4c", 0, 0.4727, 0.25], ["Ba", "4c", 0, 0.7502, 0.25], ["La", "4a", 0, 0, 0], ["Te", "4c", 0, 0.0765, 0.25], ["Te", "8f", 0, 0.3597, 0.0663]], "relaxed_in": "r²SCAN+rVV10", "starting_structure": "a calculated one from the Alexandria database"}, "ground_state": {"method": "r²SCAN+rVV10", "program": "dft", "energy_above_hull_meV_per_atom": 0, "magnetic_order": "none"}, "run_times": {"this_property": ["r²SCAN+rVV10 single point with electric field gradients (12 atoms, 96 k-points): 45 s on 4 vCPUs (Intel Xeon)."]}}